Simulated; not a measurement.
{"formula": "MnRhIr2", "space_group": "P4/mmm", "property": "plasma frequency and Fermi velocity", "method": {"name": "r²SCAN", "program": "The DFT code and BoltzTraP2 26.3.1", "known_error": "In our tests on 28 metals, its plasma frequencies missed the measured ones by 13% in the median and were mostly too high, most of all in the magnets Fe and FeSn, at 1.7 and 2.6 times the measured."}, "notes": ["BoltzTraP2 interpolated the bands from 2047 irreducible k-points. The sums over the Fermi surface are at 300 K, without spin–orbit coupling, averaged over magnetic domains. The plasma frequency is Drude's, unscreened. All electrons are taken to have one mean free path λ, which isn't calculated. Correlations that make electrons heavier are left out.", "These are the figures of the magnetic order that is given, and can change much with that order.", "The remaining notes are on the crystal's structure and ground state.", "r²SCAN can give a metal moments that are too large, or that the real one lacks, and can choose the wrong order."], "caution": "The crystal's structure or ground state is in some doubt; see the notes after the results.", "structure": {"cell": {"a": 3.812, "c": 3.81}, "sites": [["Mn", "1a", 0, 0, 0], ["Rh", "1c", 0.5, 0.5, 0], ["Ir", "2e", 0, 0.5, 0.5]], "relaxed_in": "r²SCAN", "starting_structure": "a calculated one from the Open Quantum Materials Database"}, "values": {"plasma_frequency_eV": 5.27, "rms_fermi_velocity_1e5_m_per_s": 4.0, "resistivity_times_mean_free_path_1e-16_ohm_m2": 7.68, "lowest_plasma_frequency_eV": 5.03, "highest_plasma_frequency_eV": 5.73, "resistivity_times_mean_free_path_along_best_axis_1e-16_ohm_m2": 6.83, "resistivity_times_mean_free_path_along_worst_axis_1e-16_ohm_m2": 8.2}, "ground_state": {"method": "r²SCAN", "program": "dft", "energy_above_hull_meV_per_atom": 21, "magnetic_order": "antiferromagnetic"}, "notes_on_the_results": {"notes": ["The plasma frequency is 5.03 eV in the ab plane and 5.73 along c, with a root mean square of 5.27. On their own k-mesh, these sums have 0.92 states per eV and atom at the Fermi level.", "The resistivity times λ is 8.20 × 10⁻¹⁶ Ω m² in the ab plane and 6.83 along c, with a harmonic mean of 7.68.", "The remaining notes are on the crystal's structure and ground state.", "In its magnetic order, a distortion strains the crystal by up to 0.3%, which is averaged out in the structure that is given."]}, "run_times": {"this_property": ["r²SCAN single point with band energies, 11 runs (8 atoms, 1,960 k-points, spin-polarised): from 28 s (bands at 405 k-points) to 43 s (bands at 320 k-points) on 16 vCPUs (AMD EPYC), summing to 6.5 min.", "BoltzTraP2, band interpolation and Boltzmann transport, 4 runs (8 atoms, 20 bands): from 8 s (125 irreducible k-points) to 34 s (2,047 irreducible k-points) on 4 vCPUs (AMD EPYC), summing to 61 s.", "Together these used 1.8 vCPU-hours."]}}